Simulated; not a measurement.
{"formula": "Y2S3", "space_group": "Pnma", "property": "Seebeck coefficient against doping and temperature", "of": {"carriers": "electrons"}, "method": {"name": "Boltzmann equation at a constant relaxation time, on HSE06's bands with spin–orbit coupling, as our own script fitted them to its levels and r²SCAN's", "program": "The DFT code and BoltzTraP2 26.3.1", "known_error": "In our tests on 16 doped crystals with gaps under 1 eV in r²SCAN, it missed 66 measured coefficients by 20 μV/K in the median, and nine in ten by under 70. Our checks add no k-points between the lines that a note describes, so a value can occasionally be off by several times what they show, above all where many bands cross near an edge, as in a supercell."}, "notes": ["Each mass is that of one parabolic band with as many electrons and the same conductivity or Seebeck coefficient.", "The values without an axis are for grains of all orientations side by side.", "While one sign of carrier conducts, the coefficient depends on how the relaxation time changes with energy, and not on its length. The second set of values has scattering in proportion to the density of states, which in doped crystals missed measurements by more, nearly always falling short, and sometimes had the wrong sign.", "The highest power factor is sought among the dopings of 10¹⁷ to 10²¹ per cm³ that give the coefficient the carriers' own sign, and leave the Fermi level within 0.5 eV of the gap.", "Doping only moves the Fermi level in the static crystal's bands, which is crude at 10²¹ per cm³. Phonon drag and polarons are left out, and whether the crystal can be so doped or so heated isn't calculated.", "The remaining notes are on the crystal's structure and ground state.", "A real form can lie above another if it is made at high pressure or temperature. DFT can also misrank two forms, as r²SCAN puts rutile above anatase, and hcp Co above bcc."], "caution": "The crystal's structure or ground state is in some doubt; see the notes after the results.", "structure": {"cell": {"a": 10.638, "b": 3.872, "c": 10.512}, "sites": [["Y", "4c", 0.0099, 0.25, 0.1869], ["Y", "4c", 0.1916, 0.25, 0.5046], ["S", "4c", 0.1188, 0.25, 0.9445], ["S", "4c", 0.273, 0.25, 0.1949], ["S", "4c", 0.4535, 0.25, 0.8729]], "relaxed_in": "r²SCAN", "starting_structure": "a calculated one from the Materials Project"}, "values": {"net_doping_per_cm3": [1e+18, 1e+19, 1e+20, 1e+21], "seebeck_coefficient_microvolt_per_K": {"300 K": [-394, -204, -64, null], "600 K": [-484, -289, -118, null], "900 K": [-538, -341, -159, null]}, "seebeck_coefficient_with_scattering_by_density_of_states_microvolt_per_K": {"300 K": [-349, -163, -39, null], "600 K": [-436, -242, -80, null], "900 K": [-487, -291, -114, null]}, "seebeck_coefficient_by_axis_microvolt_per_K": {"a": {"300 K": [null, null, -64, null], "600 K": [-483, -288, -116, null], "900 K": [-536, -339, -157, null]}, "b": {"300 K": [-394, -204, -64, null], "600 K": [-484, -289, -118, null], "900 K": [-539, -343, -161, null]}, "c": {"300 K": [-394, -204, -63, null], "600 K": [-484, -289, -118, null], "900 K": [-538, -342, -160, null]}}, "conductivity_over_relaxation_time_1e18_per_ohm_m_s": {"300 K": [0.061, 0.61, 5.8, null], "600 K": [0.059, 0.59, 5.7, null], "900 K": [0.057, 0.57, 5.5, null]}, "conductivity_over_relaxation_time_by_axis_1e18_per_ohm_m_s": {"a": {"300 K": [null, null, 4.5, null], "600 K": [0.046, 0.46, 4.4, null], "900 K": [0.044, 0.44, 4.2, null]}, "b": {"300 K": [0.079, 0.78, 7.5, null], "600 K": [0.076, 0.76, 7.3, null], "900 K": [0.074, 0.74, 7.2, null]}, "c": {"300 K": [0.057, 0.57, 5.4, null], "600 K": [0.056, 0.55, 5.3, null], "900 K": [0.054, 0.54, 5.2, null]}}, "undoped_seebeck_coefficient_microvolt_per_K": {"900 K": -397}, "undoped_seebeck_coefficient_with_scattering_by_density_of_states_microvolt_per_K": {"900 K": -728}, "undoped_seebeck_coefficient_by_axis_microvolt_per_K": {"a": {"900 K": -279}, "b": {"900 K": -604}, "c": {"900 K": -267}}, "undoped_conductivity_over_relaxation_time_1e18_per_ohm_m_s": {"900 K": 0.00062}, "undoped_conductivity_over_relaxation_time_by_axis_1e18_per_ohm_m_s": {"a": {"900 K": 0.00052}, "b": {"900 K": 0.0007}, "c": {"900 K": 0.00064}}, "undoped_carriers_of_each_sign_per_cm3": {"900 K": 7800000000000000.0}, "fermi_level_above_the_conduction_band_bottom_eV": {"300 K": [-0.05, 0.02, 0.16, null], "600 K": [-0.16, -0.04, 0.15, null], "900 K": [-0.29, -0.11, 0.12, null]}, "conductivity_mass_in_electron_masses": {"300 K": [0.46, 0.46, 0.49, null], "600 K": [0.47, 0.48, 0.5, null], "900 K": [0.49, 0.49, 0.51, null]}, "seebeck_mass_in_electron_masses": {"300 K": [0.46, 0.46, 0.47, null], "600 K": [0.46, 0.47, 0.47, null], "900 K": [0.47, 0.47, 0.48, null]}, "highest_power_factor_over_relaxation_time_1e10_W_per_m_K2_s": {"300 K": 2.9, "600 K": 7.9, "900 K": 14}, "doping_at_that_power_factor_per_cm3": {"300 K": 3e+19, "600 K": 8e+19, "900 K": 1e+20}, "seebeck_coefficient_at_that_power_factor_microvolt_per_K": {"300 K": -132, "600 K": -132, "900 K": -136}, "gap_of_these_bands_eV": 1.44}, "ground_state": {"method": "r²SCAN", "program": "dft", "energy_above_hull_meV_per_atom": 17, "magnetic_order": "none"}, "notes_on_the_results": {"notes": ["The bands are r²SCAN's, corrected by a fit to HSE06's own levels at 38 k-points. Near the edges the fit misses a point that is left out of it by about 2 meV, on average.", "The bands have a gap of 1.44 eV, against a gap of 0.98 eV in r²SCAN with spin–orbit coupling.", "Within 0.3 eV of their bottom, the conduction bands have minima at Γ (one valley).", "The sums count the calculated bands' states within 1.2 eV of the band edges, with BoltzTraP2's limit on the Fermi function's argument (fd._FD_XMAX) set to 60. For the second set, our script finds the mean squared velocity at each energy in bins of 0.005 meV, on up to eight randomly shifted k-meshes.", "BoltzTraP2 interpolated the bands from 210 k-points that symmetry leaves distinct, and misses further points near the edges by about 1 meV. The crystal's lattice planes lie up to 10.6 Å apart, so each k-point near a band edge was put on a line of 12 across the zone, at right angles to those planes. As a check, the sums were repeated with lines of half as many, and with a Fourier series that is smoother from one line to the next, each time with other random shifts. That changes the given tables of Seebeck coefficients and conductivities by 4% or less, with a coefficient's size taken as at least 86 μV/K and at most 500. Any that it changes by over 5%, or doesn't give, is null, as is an axis's coefficient wherever its conductivity is. So is any mass or power factor that rests on one, or itself changes by over 10%, or whose best doping isn't settled.", "The undoped values hang on the gap, and the coefficient above all on the assumption that electrons and holes have the same relaxation time. At 900 K they hold only for a perfect crystal, since a real one's defects can outnumber so few carriers. At 300 and 600 K so few carriers cross the gap that they aren't given.", "A Seebeck coefficient is also null where the Fermi level would lie over 0.5 eV beyond the gap, which wasn't calculated.", "The remaining notes are on the crystal's structure and ground state.", "The crystal lies 17 meV per atom above another structure of this formula, one built by analogy with a form of Tm₂S₃, in space group Ia-3.", "Another structure of this formula, a measured one (COD 4030479) in space group P2_1/m, lies 7 meV per atom below the crystal.", "At its size, the gap in r²SCAN is typically 20 to 40% too narrow, by our tests, and can be under half the real one."]}, "run_times": {"this_property": ["r²SCAN+SOC single point with band energies, 4 runs (20 atoms, 40 k-points): from 17 s (bands at 8 k-points) to 61 s (bands at 65 k-points) on 16 vCPUs (AMD EPYC), summing to 2.4 min.", "Gaussian-process model of a hybrid's correction to the bands, 3 runs: 1 to 2 s each on 4 vCPUs (Intel Xeon), summing to 4 s.", "HSE06+SOC single point with band energies, 3 runs (20 atoms, 12 k-points, light settings): from 96 s (bands at 12 k-points) to 1.9 min (bands at 9 k-points) on 32 vCPUs (AMD EPYC), summing to 5.2 min.", "r²SCAN+SOC single point with band energies, 2 runs (20 atoms, 40 k-points, bands at 57 k-points): 1.8 min each on 16 vCPUs (Intel Xeon).", "BoltzTraP2, band interpolation and Boltzmann transport, 3 runs (20 atoms, 15 bands): from 10 s (210 irreducible k-points) to 11 s (160 irreducible k-points) on 4 vCPUs (AMD EPYC), summing to 31 s.", "BoltzTraP2, band interpolation and search for valleys (20 atoms, 15 bands, 102 irreducible k-points): 3 s on 4 vCPUs (AMD EPYC).", "Together these used 4.4 vCPU-hours."]}}